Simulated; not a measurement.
{"material": "Lu2MgGe2", "space_group": "P4/mbm (127)", "method": "Plane-wave PAW DFT in our DFT code, on a perfect, fully ordered crystal, which may really be disordered, or stable only at another pressure or temperature. The main method, r²SCAN, relaxed it at 0 K within its space group, and searched its primitive cell for a lower electronic or magnetic state. Its Fermi surface is in r²SCAN, PBEsol, LAK (the meta-GGA of Lebeda, Aschebrock and Kümmel), HSE06 and r²SCAN with spin–orbit coupling, all from that structure and any moments, with no further search. Spin–orbit coupling is left out unless it's named. The interpolated bands were cut into sheets at a row of energies, for a thermal mean at 295 K, and Chambers's formula was summed over the electrons' semiclassical orbits on them, without magnetic breakdown. Except in any section on phonons, the scattering isn't calculated. Every state is assumed to have either the same mean free path λ or the same relaxation time, whose size then cancels from the weak-field Hall coefficient.", "definitions": "The Hall tensor R is that of E = (R B) × J, and is negative for electrons. Its mean is a third of its trace. The Hall density is 1/|eR|, from that mean, and counts the carriers only for a single round pocket. ρλ is the resistivity times an equal path, and its mean is that of the mean conductivity. The Hall mobility is the size of the mean R over the mean resistivity, so in an anisotropic metal it mixes directions. It's left out where the anisotropy is extreme, or puts it above the mobility for every choice of axes. The ballistic conductance is per area of the named plane. x lies along a, y in the plane of a and b, and z at right angles to both.", "tests": "Our tests, as shares of a Hall tensor's largest component (or of 0.5e-10 m³/C, if that is more), for assumed scattering: in the main method, finer meshes and sheets moved about 4,000 metals' tensors at 0 K by a median 0.3%, about one in 100 by over 10%, and the worst by 56%. Our own sum over the triangles stands in for the orbits where the usual sheets failed, where ρλ differs over tenfold between directions, or where the tensors at 0 and 295 K lie very far apart. In PBEsol, VASP with BoltzTraP2 repeated 131 cells of up to 8 atoms within a median 2.5% for equal paths and 5% for equal times, though a tenth were over about 20% off, and the worst 73%. The finer settings moved the mean transverse magnetoresistance at 100 T nm by a median 0.3% of itself and up to 20%, where it's over 0.001%. HSE06's k-mesh is twice as coarse as the others', and neither it nor the phonons' meshes were tested.", "lab_check": "Our Hall coefficients missed their lab check, which was fixed beforehand for equal paths. In 15 nonmagnetic compounds at room temperature, two of them silicides and none an aluminide, the main method's differed from the measured ones by a median 59%, with one sign wrong, and 5 of 14 elements' signs were wrong too. For equal times the compounds' differed by 57%, with no sign wrong. With the phonons' own scattering they differed by 39%, with no sign wrong, in the 14 that gave a value. Most of the measurements are of films or were read off figures, and three doubtful ones were left out. Other studies of three of our worst misses, which we looked for only afterwards, differ from those used by up to tenfold and lie nearer to ours, so these figures may overstate our errors up to twofold.", "doubts": ["Some of these results are doubtful; see the notes after them."], "with_the_phonons'_scattering": "Its phonons weren't calculated, so its stability is unchecked too.", "Hall_coefficient_at_295_K_for_assumed_scattering_1e-10_m3_C": {"r²SCAN": {"equal_mean_free_paths": {"field along a": -2.36, "field along c": 15.2, "mean": 3.5}, "equal_relaxation_times": {"field along a": -1.6, "field along c": 14.6, "mean": 3.79}}, "PBEsol": {"equal_mean_free_paths": {"field along a": -0.94, "field along c": 15.3, "mean": 4.48}, "equal_relaxation_times": {"field along a": 0.712, "field along c": 14.1, "mean": 5.18}}, "LAK": {"equal_mean_free_paths": {"field along a": -2.33, "field along c": 15.3, "mean": 3.54}, "equal_relaxation_times": {"field along a": -1.09, "field along c": 15.0, "mean": 4.29}}, "HSE06": {"equal_mean_free_paths": {"field along a": -2.77, "field along c": 16.1, "mean": 3.52}, "equal_relaxation_times": {"field along a": -2.5, "field along c": 14.8, "mean": 3.29}}, "r²SCAN with spin–orbit coupling": {"equal_mean_free_paths": {"field along a": -2.64, "field along c": 16.8, "mean": 3.85}, "equal_relaxation_times": {"field along a": -1.35, "field along c": 16.7, "mean": 4.66}}}, "its_mean_for_equal_paths": {"sign": "All 5 methods with a value have it positive, though they share that assumption.", "range_across_methods_1e-10_m3_C": 0.98, "as_percent_of_their_mean_size": 26.0}, "from_that_mean": {"r²SCAN": {"sign": "as of holes", "Hall_density_1e22_per_cm3": 1.78, "Hall_density_per_atom": 0.372, "Hall_mobility_for_each_nm_of_path_cm2_V_s": 1.09}, "PBEsol": {"sign": "as of holes", "Hall_density_1e22_per_cm3": 1.39, "Hall_density_per_atom": 0.291, "Hall_mobility_for_each_nm_of_path_cm2_V_s": 1.53}, "LAK": {"sign": "as of holes", "Hall_density_1e22_per_cm3": 1.76, "Hall_density_per_atom": 0.368, "Hall_mobility_for_each_nm_of_path_cm2_V_s": 1.11}, "HSE06": {"sign": "as of holes", "Hall_density_1e22_per_cm3": 1.77, "Hall_density_per_atom": 0.37, "Hall_mobility_for_each_nm_of_path_cm2_V_s": 1.07}, "r²SCAN with spin–orbit coupling": {"sign": "as of holes", "Hall_density_1e22_per_cm3": 1.62, "Hall_density_per_atom": 0.338, "Hall_mobility_for_each_nm_of_path_cm2_V_s": 1.18}}, "by_band_in_r²SCAN_for_equal_paths": {"about": "The bands near the Fermi level, upwards in energy, but for those with next to no part. Two that a screw axis sticks together on a face of the zone count as one.", "bands": [{"percent_of_the_conductivity": 50.2, "part_of_the_mean_Hall_coefficient_1e-10_m3_C": 11.1}, {"percent_of_the_conductivity": 49.8, "part_of_the_mean_Hall_coefficient_1e-10_m3_C": -7.64}]}, "magnetoresistance": {"about": "The rise of the resistivity in a field, in % and to no finer than 0.001, for equal paths. It depends only on the field times the path. A mean is over fields and currents along x, y and z. These values have no lab check.", "transverse_mean": {"r²SCAN": {"100 T nm": 2.1, "1000 T nm": 62.0}, "PBEsol": {"100 T nm": 2.1, "1000 T nm": 58.0}, "LAK": {"100 T nm": 2.2, "1000 T nm": 62.0}, "HSE06": {"100 T nm": 2.1, "1000 T nm": 62.0}, "r²SCAN with spin–orbit coupling": {"100 T nm": 2.6, "1000 T nm": 70.0}}, "longitudinal_mean": {"r²SCAN": {"100 T nm": 1.0, "1000 T nm": 19.0}, "PBEsol": {"100 T nm": 1.2, "1000 T nm": 22.0}, "LAK": {"100 T nm": 1.1, "1000 T nm": 19.0}, "HSE06": {"100 T nm": 0.98, "1000 T nm": 18.0}, "r²SCAN with spin–orbit coupling": {"100 T nm": 0.85, "1000 T nm": 16.0}}, "in_r²SCAN_at_100_T_nm": {"field along x": {"current along x": 1.4, "current along y": 2.9, "current along z": 2.2}, "field along y": {"current along x": 2.9, "current along y": 1.4, "current along z": 2.2}, "field along z": {"current along x": 1.2, "current along y": 1.2, "current along z": 0.32}}}, "Fermi_surface": {"r²SCAN": {"rho_lambda_1e-16_ohm_m2": {"along a": 41.9, "along c": 21.8, "mean": 32.1}, "mean_speed_1e5_m_s": 5.7, "ballistic_conductance_1e15_S_m2": {"(001)": 0.288, "(100)": 0.195, "(110)": 0.184, "(101)": 0.275, "(111)": 0.264}}, "PBEsol": {"rho_lambda_1e-16_ohm_m2": {"along a": 38.5, "along c": 19.8, "mean": 29.3}, "mean_speed_1e5_m_s": 5.18, "ballistic_conductance_1e15_S_m2": {"(001)": 0.318, "(100)": 0.214, "(110)": 0.205, "(101)": 0.303, "(111)": 0.29}}, "LAK": {"rho_lambda_1e-16_ohm_m2": {"along a": 41.5, "along c": 21.9, "mean": 32.0}, "mean_speed_1e5_m_s": 5.95, "ballistic_conductance_1e15_S_m2": {"(001)": 0.287, "(100)": 0.197, "(110)": 0.185, "(101)": 0.275, "(111)": 0.264}}, "HSE06": {"rho_lambda_1e-16_ohm_m2": {"along a": 43.6, "along c": 22.3, "mean": 33.1}, "mean_speed_1e5_m_s": 6.43, "ballistic_conductance_1e15_S_m2": {"(001)": 0.28, "(100)": 0.187, "(110)": 0.177, "(101)": 0.268, "(111)": 0.257}}, "r²SCAN with spin–orbit coupling": {"rho_lambda_1e-16_ohm_m2": {"along a": 43.0, "along c": 22.1, "mean": 32.7}, "mean_speed_1e5_m_s": 5.6, "ballistic_conductance_1e15_S_m2": {"(001)": 0.285, "(100)": 0.19, "(110)": 0.179, "(101)": 0.271, "(111)": 0.26}}}, "at_0_K": {"Hall_coefficient_1e-10_m3_C": {"r²SCAN": {"equal_mean_free_paths": {"field along a": -2.6, "field along c": 14.7, "mean": 3.17}, "equal_relaxation_times": {"field along a": -1.92, "field along c": 14.6, "mean": 3.59}}}, "largest_change_of_a_component_with_finer_meshes_and_sheets_in_r²SCAN": {"equal_mean_free_paths": {"1e-10_m3_C": 0.013, "percent_of_the_largest_component": 0.1}, "equal_relaxation_times": {"1e-10_m3_C": 0.012, "percent_of_the_largest_component": 0.1}}}, "copper_calculated_likewise": {"Hall_coefficient_at_295_K_1e-10_m3_C": {"with_the_phonons'_scattering": {"r²SCAN": -0.399, "PBEsol": -0.389, "RPBE": -0.477}, "equal_mean_free_paths": {"r²SCAN": -0.357, "PBEsol": -0.358, "LAK": -0.35, "HSE06": -0.375}, "equal_relaxation_times": {"r²SCAN": -0.452, "PBEsol": -0.453, "LAK": -0.444, "HSE06": -0.472}}, "transverse_magnetoresistance_at_100_T_nm_percent": {"r²SCAN": 0.027, "PBEsol": 0.027, "LAK": 0.027, "HSE06": 0.028}}, "structure_in_r²SCAN": {"conventional_cell": {"lengths_A": [7.0998, 7.0998, 4.1383], "angles_deg": [90.0, 90.0, 90.0]}, "primitive_vectors_A": [[7.0998, 0.0, 0.0], [0.0, 7.0998, 0.0], [0.0, 0.0, 4.1383]], "fractional_sites": [["Lu", 0.1773, 0.6773, 0.0], ["Lu", 0.8227, 0.3227, 0.0], ["Lu", 0.3227, 0.1773, 0.0], ["Lu", 0.6773, 0.8227, 0.0], ["Mg", 0.0, 0.0, 0.5], ["Mg", 0.5, 0.5, 0.5], ["Ge", 0.3753, 0.8753, 0.5], ["Ge", 0.6247, 0.1247, 0.5], ["Ge", 0.1247, 0.3753, 0.5], ["Ge", 0.8753, 0.6247, 0.5]]}, "notes_on_the_results": {"doubts": ["In r²SCAN its bands' parts of the mean Hall coefficient for equal paths nearly cancel, so unequal scattering could change even its sign."]}, "run_times": ["r²SCAN relaxation of the crystal, with a search for lower electronic states, in our DFT code (10 atoms): 221 s on 32 vCPUs (Intel Xeon).", "r²SCAN Fermi sheets at 295 K, with their orbits in a magnetic field, in our DFT code (10 atoms): 131 s on 16 vCPUs (Intel Xeon).", "r²SCAN Fermi sheets at 0 K, with their orbits in a magnetic field, in our DFT code, 2 runs (10 atoms): 25 to 77 s each on 16 vCPUs (Intel Xeon).", "PBEsol Fermi sheets at 295 K, with their orbits in a magnetic field, in our DFT code (10 atoms): 662 s on 16 vCPUs (Intel Xeon).", "LAK Fermi sheets at 295 K, with their orbits in a magnetic field, in our DFT code (10 atoms): 246 s on 16 vCPUs (Intel Xeon).", "HSE06 Fermi sheets at 295 K, with their orbits in a magnetic field, in our DFT code (10 atoms): 111 s on 16 vCPUs (AMD EPYC).", "r²SCAN with spin–orbit coupling Fermi sheets at 295 K, with their orbits in a magnetic field, in our DFT code (10 atoms): 228 s on 16 vCPUs (AMD EPYC)."]}